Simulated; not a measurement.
{"formula": "RbAlF4", "space_group": "Pmmn", "property": "band gap", "method": {"name": "HSE06, without phonons or spin–orbit coupling, but for the values that name the coupling", "program": "dft"}, "notes": ["Coordinates of k are in the reciprocal axes of the conventional cell."], "structure": {"origin_choice": 2, "cell": {"a": 7.226, "b": 7.237, "c": 6.257}, "sites": [["Rb", "2a", 0.25, 0.25, 0.4868], ["Rb", "2b", 0.25, 0.75, 0.4623], ["Al", "4c", 0, 0, 0], ["F", "4e", 0.25, 0.0404, 0.032], ["F", "4f", 0.5391, 0.25, -0.0232], ["F", "8g", 0.0239, -0.0125, 0.7205]], "relaxed_in": "r²SCAN", "starting_structure": "a measured one from the Crystallography Open Database"}, "values": {"band_gap_eV": 9.58, "gap_type": "indirect", "valence_top_at": "zone-boundary point k = (0, 0, 0.5)", "conduction_bottom_at": "Γ", "least_direct_gap_eV": 9.62, "least_direct_gap_at": "Γ", "band_gap_with_spin_orbit_eV": 9.58}, "ground_state": {"method": "r²SCAN", "program": "dft", "energy_above_hull_meV_per_atom": 0, "band_gap_eV": 8.24, "magnetic_order": "none"}, "notes_on_the_results": {"notes": ["Spin–orbit coupling doesn't change the gap in r²SCAN on this structure, and so is taken not to change HSE06's."], "on_the_method": {"known_error": "In our tests on 19 halides to which it gave over 6 eV, HSE06 was 2 eV narrower than the measured gap on average."}}, "run_times": {"this_property": ["HSE06 single point with band energies (24 atoms, 3×3×3 k-mesh, bands at 7 k-points): 20 s on 16 vCPUs (AMD EPYC).", "r²SCAN+SOC single point with band energies (24 atoms, 36 k-points, with a search for the band edges over many further k-points): 15 s on 16 vCPUs (AMD EPYC).", "Together these used 9.3 vCPU-minutes.", "Of these, the runs added for a study of the band edges with spin–orbit coupling (methods run: r²SCAN+SOC) used 4.0 vCPU-minutes.", "A calculation may also rest on runs that weren't added for it."]}}